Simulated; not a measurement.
{"formula": "InF3", "space_group": "R-3c", "property": "point defect", "of": {"defect": "In vacancy"}, "method": {"name": "r²SCAN supercell at one k-point, searched from several starting structures in PBEsol, corrected for its size, and set against HSE06's band edges", "program": "VASP 6.6.1, with our DFT code for the band edges and the permittivity, and pydefect 0.10.1 for the correction"}, "notes": ["Charges from +3 to −3 were calculated, in a supercell of 64 atoms whose images lie 10.6 Å apart. There, at one mean-value k-point, away from Γ, VASP relaxed 38 defect structures with PBEsol, and then, with r²SCAN, the best at each charge that the defect held. A relaxation stops, often at its first step in the second functional, once it is predicted to gain under 4 meV more in the first or 8 meV in the second, and that gain is counted. One that runs out of steps may have up to 50 meV left. The size correction (after Kumagai and Oba) uses a static permittivity of 5.8 to 6.5 by axis.", "Only the nearest neighbours are listed, so longer bonds may be left out.", "The remaining notes are on the crystal's structure and ground state.", "The gap of a halide in r²SCAN is typically 25 to 35% too narrow, by our tests."], "caution": "Some of these results are doubtful; see the notes after them.", "values": {"stable_charges": null, "transition_levels": null, "formation_energy_with_fermi_level_at_valence_band_top_eV": null, "formation_energy_with_fermi_level_in_mid_gap_eV": null}, "structure": {"cell": {"a": 5.294, "c": 14.604}, "sites": [["In", "6b", 0, 0, 0], ["F", "18e", 0.3667, 0, 0.25]], "relaxed_in": "r²SCAN", "starting_structure": "a measured one from the Crystallography Open Database"}, "ground_state": {"method": "r²SCAN", "program": "our DFT code", "energy_above_hull_meV_per_atom": 0, "magnetic_order": "none"}, "notes_on_the_results": {"notes": ["The band edges are HSE06's, by our DFT code, 6.5 eV apart. Aligned by the mean electrostatic potential, HSE06's valence-band top lies 0.97 eV below r²SCAN's, and its conduction-band bottom 0.35 eV above r²SCAN's, whose gap is 5.13 eV with the supercell's settings. Unless it is said below, a deep level stays put while those edges move, so its depth changes by that edge's shift.", "The defect's levels aren't settled, since at a charge of +1, 0 and −1 a run didn't finish or didn't settle.", "The study goes on without counting those runs of the defect, so none of the numbers below is settled. That leaves no calculated state at a charge of +1 and −1, though one there may be stable. It may lie far lower, so any formation energy below may be far too high, and any charge beyond those that were calculated is a guess. As the Fermi level rises through the gap, the defect's charge goes from +3 to +2, then 0, then −2, then −3. (+3/+2) lies 0.49 eV above the valence-band top and 5.97 eV below the conduction-band bottom. (+2/0) isn't settled: at a charge of +1, a state that holds its electron may be missing. Whatever that state's energy, the charges +2 and 0 cross 1.78 eV above the valence-band top and 4.67 eV below the conduction-band bottom. The charge of 0 may not be stable at all, since the state at a charge of +1 may lie lower. (0/−2) isn't settled: at a charge of −1, a state that holds its hole may be missing. The charge of 0 may not be stable at all, since the state at a charge of −1 may lie lower. (−2/−3) lies 5.03 eV above the valence-band top and 1.42 eV below the conduction-band bottom: its hole traps itself on a single F (one with 1 In neighbour). That comes from the closed shell's own orbital, counted from the band edge, which avoids the self-interaction that spreads such a carrier. This level moves with that edge, so HSE06's shift is no part of its depth.", "At a charge of −3, its 6 nearest F (at first 2.08 Å away) move about 0.25 Å outwards. At a charge of 0, with one unpaired electron and 97% of the atoms' spin on two F, one F atom nearby moves 1.5 Å towards the site, and then has 1 F at 1.41 Å. At a charge of +2, with one unpaired electron and 95% of the atoms' spin on two F, one F atom nearby moves 2.2 Å, into the empty site, and then has 1 F at 1.51 Å, while one other F atom moves 1.9 Å, and 4 atoms have between them formed 2 F–F bonds of 1.41 to 1.51 Å. At a charge of +3, one F atom nearby moves 1.6 Å, and then has 1 F at 1.41 Å, while 3 other F atoms move 1.1 to 1.5 Å, and 6 atoms have between them formed 3 F–F bonds of 1.42 Å. At a charge of −2 the defect has the trapped hole. 95% of its orbital is on one F. The F's bond to In, of 1.97 Å, lengthens by 0.31 Å.", "Formation energy, not settled: 5.11 eV with the Fermi level in mid-gap (2.76 eV at the valence-band top and −2.76 eV at the conduction-band bottom), under the conditions of growth that favour the defect most, with a chemical potential, counted from the element at 0 K, of −7.95 eV for In, in equilibrium with F₂ gas at 1000 K and 1 bar. Under the conditions that favour it least, it costs 7.90 eV more. Where the energy is below zero, the defect would form until it had moved the Fermi level.", "At a charge of −2 the defect can capture an electron from the conduction-band bottom, which frees 1.42 eV. Its luminescence isn't settled, since its levels aren't, so these numbers are only for information. The atoms then move, by 5.8 amu^½ Å in mass-weighted distance, and give 1.74 eV to phonons, which is more than that, so it gives off no light. Of that relaxation, 0.54 eV is the correction for the cell's size, mostly for the ions' polarisation beyond it. The motion and its forces are only those within the cell. By the forces that set off that motion, the phonons' mean energy is 38 meV, and so the Huang–Rhys factor is 45. The two states' parabolas cross 0.01 eV up, which is the classical barrier to capture without light. Any error in HSE06's gap passes into these energies.", "At a charge of +3, +1 and 0 at least one starting structure didn't settle, or rearranged the whole cell, and is left out. At a charge of −1 or above, the vacancy's holes can bond the anions around it in many ways. So further starting structures brought those anions together, or moved one towards the empty site. The most promising new structures, if any, were also relaxed in r²SCAN, and count where it finds them clearly lower. A still lower one isn't ruled out.", "These further numbers aren't settled. By r²SCAN's own states, at +3, +2, 0, −2 and −3, without the trapped one, (0/−2) lies 2.92 eV above the valence-band top."], "on_the_method": {"known_error": "This sort of defect wasn't checked systematically, but donors' levels deeper than 0.1 eV were 0.4 eV from measured ones on average, and anion vacancies' 0.6 eV; formation energies were 0.5 eV off for Schottky and Frenkel pairs, nearly all in halides, and a like calculation of neutral oxygen vacancies was 0.8 eV off."}}, "run_times": {"this_property": ["Our DFT code, r²SCAN single point (8 atoms, 108 k-points): 9 s on 4 vCPUs (Intel Xeon Platinum 8375C).", "Our DFT code, HSE06 single point with band energies (8 atoms, 50 k-points, bands at 2 k-points): 12 s on 16 vCPUs (AMD EPYC).", "Our DFT code, r²SCAN single point with band energies (8 atoms, 196 k-points, bands at 4 k-points): 7 s on 4 vCPUs (AMD EPYC).", "Our DFT code, r²SCAN DFPT Γ-point phonons, permittivity and Born charges with their ground state (8 atoms, 108 k-points, further k-points of its own for the field's response): 16 s on 16 vCPUs (AMD EPYC).", "pydefect, finite-size charge corrections, 40 runs: 2 to 4 s each on 4 vCPUs, summing to 1.7 min.", "Its runs, timed or not, include those on the perfect crystal, and any on an element, but not those behind its hull of competing phases."]}}